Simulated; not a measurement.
{"formula": "HoCo3Ga2", "space_group": "P6/mmm", "property": "magnetic moments under pressure", "method": {"name": "r²SCAN, from cells of slightly less and more volume with the shape and atoms relaxed, at 0 K", "program": "our DFT code", "known_error": "In our tests of r²SCAN on three strongly magnetic metals, the net moment's fall with pressure was within 12% of the measured one in two of them, but three times too small in YFe₂, and in 29 crystals whose d ln m/d ln V was 1 or more, another meta-GGA found no magnetic order in half, and typically differed by a factor of two in the rest; none of those tests used our PAW files with 4f in the core."}, "notes": ["The remaining notes are on the crystal's structure and ground state.", "Ho is calculated as trivalent, with its 4f electrons held in the core, so their moment and levels are left out. Its PAW file is pslibrary's, regenerated with an added f projector that was set by agreement with VASP.", "r²SCAN puts the magnetic metals Cr, Fe and Co too low in energy beside many of their compounds, so one that has been made can seem unstable, most of all where that element is among its competing phases.", "r²SCAN can give a metal moments that are too large, or that the real one lacks, and can choose the wrong order."], "values": {"log_moment_slope_with_log_volume": 1.47, "hydrostatic_bulk_modulus_GPa": 134}, "structure": {"cell": {"a": 8.739, "c": 3.98}, "sites": [["Ho", "1a", 0, 0, 0], ["Ho", "2d", "1/3", "2/3", 0.5], ["Co", "3f", 0.5, 0, 0], ["Co", "6l", 0.1853, 0.3706, 0], ["Ga", "6k", 0.3076, 0, 0.5]], "relaxed_in": "r²SCAN", "starting_structure": "a calculated one from the Materials Project"}, "ground_state": {"method": "r²SCAN", "program": "our DFT code", "energy_above_hull_meV_per_atom": 46, "magnetic_order_without_4f_moments": "antiferromagnetic"}, "notes_on_the_results": {"notes": ["With 2% less and more volume (steps of 0.02 in ln V), and the shape and atoms relaxed, in the same magnetic order, the pressure changes by +2.82 and −2.56 GPa, which is a bulk modulus of 134 GPa. Each 1% of volume changes a by 0.32% and c by 0.36%.", "The integral of the spin density's size, which is 0.84 μB per atom, changes by −3.00% when squeezed and by +2.88% when stretched, so d ln m/d ln V is 1.47.", "The remaining notes are on the crystal's structure and ground state.", "Another structure of this formula, one built by analogy with a form of TbCo₃Ga₂, in space group P-62m, lies 17 meV per atom below the crystal."]}, "run_times": {"this_property": ["Our DFT code, r²SCAN relaxation in a fixed cell, 7 runs (36 atoms, 252 k-points, spin-polarised): from 81 s (1 step) to 3.9 min (4 steps) on 16 vCPUs (AMD EPYC), summing to 18 min."]}}